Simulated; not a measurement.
{"material": "LaPd2Ge2", "space_group": "I4/mmm (139)", "method": "Plane-wave PAW DFT in our DFT code, on a perfect, fully ordered crystal, which may really be disordered, or stable only at another pressure or temperature. The main method, r²SCAN, relaxed it at 0 K within its space group, and searched its primitive cell for a lower electronic or magnetic state. Its Fermi surface is in r²SCAN, PBEsol, LAK (the meta-GGA of Lebeda, Aschebrock and Kümmel), HSE06 and r²SCAN with spin–orbit coupling, all from that structure and any moments, with no further search. Spin–orbit coupling is left out unless it's named. The interpolated bands were cut into sheets at a row of energies, for a thermal mean at 295 K, and Chambers's formula was summed over the electrons' semiclassical orbits on them, without magnetic breakdown. Except in any section on phonons, the scattering isn't calculated. Every state is assumed to have either the same mean free path λ or the same relaxation time, whose size then cancels from the weak-field Hall coefficient.", "definitions": "The Hall tensor R is that of E = (R B) × J, and is negative for electrons. Its mean is a third of its trace. The Hall density is 1/|eR|, from that mean, and counts the carriers only for a single round pocket. ρλ is the resistivity times an equal path, and its mean is that of the mean conductivity. The Hall mobility is the size of the mean R over the mean resistivity, so in an anisotropic metal it mixes directions. It's left out where the anisotropy is extreme, or puts it above the mobility for every choice of axes. The ballistic conductance is per area of the named plane. x lies along a, y in the plane of a and b, and z at right angles to both.", "tests": "Our tests, as shares of a Hall tensor's largest component (or of 0.5e-10 m³/C, if that is more), for assumed scattering: in the main method, finer meshes and sheets moved about 4,000 metals' tensors at 0 K by a median 0.3%, about one in 100 by over 10%, and the worst by 56%. Our own sum over the triangles stands in for the orbits where the usual sheets failed, where ρλ differs over tenfold between directions, or where the tensors at 0 and 295 K lie very far apart. In PBEsol, VASP with BoltzTraP2 repeated 131 cells of up to 8 atoms within a median 2.5% for equal paths and 5% for equal times, though a tenth were over about 20% off, and the worst 73%. The finer settings moved the mean transverse magnetoresistance at 100 T nm by a median 0.3% of itself and up to 20%, where it's over 0.001%. HSE06's k-mesh is twice as coarse as the others', and neither it nor the phonons' meshes were tested.", "lab_check": "Our Hall coefficients missed their lab check, which was fixed beforehand for equal paths. In 15 nonmagnetic compounds at room temperature, two of them silicides and none an aluminide, the main method's differed from the measured ones by a median 59%, with one sign wrong, and 5 of 14 elements' signs were wrong too. For equal times the compounds' differed by 57%, with no sign wrong. With the phonons' own scattering they differed by 39%, with no sign wrong, in the 14 that gave a value. Most of the measurements are of films or were read off figures, and three doubtful ones were left out. Other studies of three of our worst misses, which we looked for only afterwards, differ from those used by up to tenfold and lie nearer to ours, so these figures may overstate our errors up to twofold.", "series": ["Crystals in I4/mmm with 2 Ge, 2 Pd and 1 X in the primitive cell: Hall coefficients", "Crystals in I4/mmm with 2 Ge, 1 La and 2 X in the primitive cell: Hall coefficients", "Crystals in I4/mmm with 1 La, 2 Pd and 2 X in the primitive cell: Hall coefficients"], "with_the_phonons'_scattering": "Its phonons weren't calculated, so its stability is unchecked too.", "Hall_coefficient_at_295_K_for_assumed_scattering_1e-10_m3_C": {"r²SCAN": {"equal_mean_free_paths": {"field along a": 1.81, "field along c": -1.37, "mean": 0.747}, "equal_relaxation_times": {"field along a": 2.04, "field along c": -2.17, "mean": 0.634}}, "PBEsol": {"equal_mean_free_paths": {"field along a": 1.65, "field along c": -1.4, "mean": 0.631}, "equal_relaxation_times": {"field along a": 1.96, "field along c": -2.22, "mean": 0.57}}, "LAK": {"equal_mean_free_paths": {"field along a": 1.88, "field along c": -1.31, "mean": 0.816}, "equal_relaxation_times": {"field along a": 1.94, "field along c": -1.9, "mean": 0.659}}, "HSE06": {"equal_mean_free_paths": {"field along a": 1.98, "field along c": -1.38, "mean": 0.859}, "equal_relaxation_times": {"field along a": 1.98, "field along c": -1.78, "mean": 0.724}}, "r²SCAN with spin–orbit coupling": {"equal_mean_free_paths": {"field along a": 1.82, "field along c": -1.39, "mean": 0.754}, "equal_relaxation_times": {"field along a": 2.16, "field along c": -2.14, "mean": 0.725}}}, "its_mean_for_equal_paths": {"sign": "All 5 methods with a value have it positive, though they share that assumption.", "range_across_methods_1e-10_m3_C": 0.228, "as_percent_of_their_mean_size": 30.0}, "from_that_mean": {"r²SCAN": {"sign": "as of holes", "Hall_density_1e22_per_cm3": 8.35, "Hall_density_per_atom": 1.63, "Hall_mobility_for_each_nm_of_path_cm2_V_s": 0.606}, "PBEsol": {"sign": "as of holes", "Hall_density_1e22_per_cm3": 9.89, "Hall_density_per_atom": 1.93, "Hall_mobility_for_each_nm_of_path_cm2_V_s": 0.516}, "LAK": {"sign": "as of holes", "Hall_density_1e22_per_cm3": 7.65, "Hall_density_per_atom": 1.49, "Hall_mobility_for_each_nm_of_path_cm2_V_s": 0.662}, "HSE06": {"sign": "as of holes", "Hall_density_1e22_per_cm3": 7.27, "Hall_density_per_atom": 1.42, "Hall_mobility_for_each_nm_of_path_cm2_V_s": 0.696}, "r²SCAN with spin–orbit coupling": {"sign": "as of holes", "Hall_density_1e22_per_cm3": 8.28, "Hall_density_per_atom": 1.61, "Hall_mobility_for_each_nm_of_path_cm2_V_s": 0.608}}, "by_band_in_r²SCAN_for_equal_paths": {"about": "The bands near the Fermi level, upwards in energy, but for those with next to no part. Two that a screw axis sticks together on a face of the zone count as one.", "bands": [{"percent_of_the_conductivity": 22.3, "part_of_the_mean_Hall_coefficient_1e-10_m3_C": 0.923}, {"percent_of_the_conductivity": 53.4, "part_of_the_mean_Hall_coefficient_1e-10_m3_C": 0.888}, {"percent_of_the_conductivity": 24.3, "part_of_the_mean_Hall_coefficient_1e-10_m3_C": -1.06}]}, "magnetoresistance": {"about": "The rise of the resistivity in a field, in % and to no finer than 0.001, for equal paths. It depends only on the field times the path. A mean is over fields and currents along x, y and z. These values have no lab check.", "transverse_mean": {"r²SCAN": {"100 T nm": 0.72, "1000 T nm": 20.0}, "PBEsol": {"100 T nm": 0.74, "1000 T nm": 21.0}, "LAK": {"100 T nm": 0.69, "1000 T nm": 19.0}, "HSE06": {"100 T nm": 0.69, "1000 T nm": 19.0}, "r²SCAN with spin–orbit coupling": {"100 T nm": 0.64, "1000 T nm": 20.0}}, "longitudinal_mean": {"r²SCAN": {"100 T nm": 0.23, "1000 T nm": 7.8}, "PBEsol": {"100 T nm": 0.27, "1000 T nm": 8.5}, "LAK": {"100 T nm": 0.21, "1000 T nm": 8.0}, "HSE06": {"100 T nm": 0.21, "1000 T nm": 7.7}, "r²SCAN with spin–orbit coupling": {"100 T nm": 0.2, "1000 T nm": 7.6}}, "in_r²SCAN_at_100_T_nm": {"field along x": {"current along x": 0.27, "current along y": 0.5, "current along z": 1.2}, "field along y": {"current along x": 0.5, "current along y": 0.27, "current along z": 1.2}, "field along z": {"current along x": 0.45, "current along y": 0.45, "current along z": 0.17}}}, "Fermi_surface": {"r²SCAN": {"rho_lambda_1e-16_ohm_m2": {"along a": 15.4, "along c": 8.78, "mean": 12.3}, "mean_speed_1e5_m_s": 6.71, "ballistic_conductance_1e15_S_m2": {"(001)": 0.727, "(100)": 0.519, "(110)": 0.517, "(101)": 0.578, "(111)": 0.546}}, "PBEsol": {"rho_lambda_1e-16_ohm_m2": {"along a": 15.3, "along c": 8.76, "mean": 12.2}, "mean_speed_1e5_m_s": 6.18, "ballistic_conductance_1e15_S_m2": {"(001)": 0.728, "(100)": 0.519, "(110)": 0.518, "(101)": 0.583, "(111)": 0.554}}, "LAK": {"rho_lambda_1e-16_ohm_m2": {"along a": 15.7, "along c": 8.63, "mean": 12.3}, "mean_speed_1e5_m_s": 7.01, "ballistic_conductance_1e15_S_m2": {"(001)": 0.735, "(100)": 0.515, "(110)": 0.512, "(101)": 0.576, "(111)": 0.542}}, "HSE06": {"rho_lambda_1e-16_ohm_m2": {"along a": 15.8, "along c": 8.55, "mean": 12.3}, "mean_speed_1e5_m_s": 8.35, "ballistic_conductance_1e15_S_m2": {"(001)": 0.741, "(100)": 0.512, "(110)": 0.508, "(101)": 0.574, "(111)": 0.539}}, "r²SCAN with spin–orbit coupling": {"rho_lambda_1e-16_ohm_m2": {"along a": 15.5, "along c": 8.9, "mean": 12.4}, "mean_speed_1e5_m_s": 6.63, "ballistic_conductance_1e15_S_m2": {"(001)": 0.717, "(100)": 0.516, "(110)": 0.516, "(101)": 0.574, "(111)": 0.545}}}, "at_0_K": {"Hall_coefficient_1e-10_m3_C": {"r²SCAN": {"equal_mean_free_paths": {"field along a": 1.96, "field along c": -1.08, "mean": 0.944}, "equal_relaxation_times": {"field along a": 2.04, "field along c": -2.17, "mean": 0.634}}}, "largest_change_of_a_component_with_finer_meshes_and_sheets_in_r²SCAN": {"equal_mean_free_paths": {"1e-10_m3_C": 0.002, "percent_of_the_largest_component": 0.1}, "equal_relaxation_times": {"1e-10_m3_C": 0.001, "percent_of_the_largest_component": 0.1}}}, "copper_calculated_likewise": {"Hall_coefficient_at_295_K_1e-10_m3_C": {"with_the_phonons'_scattering": {"r²SCAN": -0.399, "PBEsol": -0.389, "RPBE": -0.477}, "equal_mean_free_paths": {"r²SCAN": -0.357, "PBEsol": -0.358, "LAK": -0.35, "HSE06": -0.375}, "equal_relaxation_times": {"r²SCAN": -0.452, "PBEsol": -0.453, "LAK": -0.444, "HSE06": -0.472}}, "transverse_magnetoresistance_at_100_T_nm_percent": {"r²SCAN": 0.027, "PBEsol": 0.027, "LAK": 0.027, "HSE06": 0.028}}, "structure_in_r²SCAN": {"conventional_cell": {"lengths_A": [4.3866, 4.3866, 10.1221], "angles_deg": [90.0, 90.0, 90.0]}, "primitive_vectors_A": [[-2.1933, 2.1933, 5.0611], [2.1933, -2.1933, 5.0611], [2.1933, 2.1933, -5.0611]], "fractional_sites": [["La", 0.0, 0.0, 0.0], ["Pd", 0.75, 0.25, 0.5], ["Pd", 0.25, 0.75, 0.5], ["Ge", 0.3757, 0.3757, 0.0], ["Ge", 0.6243, 0.6243, 0.0]]}, "run_times": ["r²SCAN relaxation of the crystal, with a search for lower electronic states, in our DFT code (5 atoms): 310 s on 32 vCPUs (Intel Xeon).", "r²SCAN Fermi sheets at 295 K, with their orbits in a magnetic field, in our DFT code (5 atoms): 579 s on 16 vCPUs (Intel Xeon).", "r²SCAN Fermi sheets at 0 K, with their orbits in a magnetic field, in our DFT code, 2 runs (5 atoms): 29 to 110 s each on 16 vCPUs (Intel Xeon).", "PBEsol Fermi sheets at 295 K, with their orbits in a magnetic field, in our DFT code (5 atoms): 420 s on 16 vCPUs (AMD EPYC 9755).", "LAK Fermi sheets at 295 K, with their orbits in a magnetic field, in our DFT code (5 atoms): 326 s on 16 vCPUs (Intel Xeon).", "HSE06 Fermi sheets at 295 K, with their orbits in a magnetic field, in our DFT code (5 atoms): 200 s on 16 vCPUs (AMD EPYC).", "r²SCAN with spin–orbit coupling Fermi sheets at 295 K, with their orbits in a magnetic field, in our DFT code (5 atoms): 299 s on 16 vCPUs (Intel Xeon)."]}